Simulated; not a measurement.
{"formula": "SnO2", "space_group": "P4_2/mnm", "property": "point defect", "of": {"defect": "C on Sn's site"}, "method": {"name": "r²SCAN supercell at one k-point, searched from several starting structures in PBEsol, corrected for its size, and set against HSE06's band edges, with the energies of the states that are stable or nearly so from a larger supercell of 144 atoms", "program": "VASP 6.6.1, with our DFT code for the band edges and the permittivity, and pydefect 0.10.1 for the correction", "known_error": "This sort of defect wasn't checked systematically, but donors' levels deeper than 0.1 eV were 0.4 eV from measured ones on average, and anion vacancies' 0.6 eV; formation energies were 0.5 eV off for Schottky and Frenkel pairs, nearly all in halides, and a like calculation of neutral oxygen vacancies was 0.8 eV off; those tests had no larger supercell."}, "notes": ["Charges from +2 to −2 were calculated, in a supercell of 72 atoms whose images lie 9.5 Å apart. There, at one mean-value k-point, away from Γ, VASP relaxed 23 defect structures with PBEsol, and then, with r²SCAN, the best at each charge that the defect held. A relaxation stops, often at its first step in the second functional, once it is predicted to gain under 4 meV more in the first or 8 meV in the second, and that gain is counted. One that runs out of steps may have up to 50 meV left. The size correction (after Kumagai and Oba) uses a static permittivity of 9.6 to 11.9 by axis.", "O₂ is taken as no richer than at 1000 K and 1 bar, and all else is at 0 K.", "The remaining notes are on the crystal's structure and ground state.", "The gap of an oxide of Zn, Cd, In or tetravalent Sn in r²SCAN is often half the real one."], "caution": "Some of these results are doubtful; see the notes after them.", "structure": {"cell": {"a": 4.76, "c": 3.201}, "sites": [["Sn", "2a", 0, 0, 0], ["O", "4f", 0.3059, 0.3059, 0]], "relaxed_in": "r²SCAN", "starting_structure": "a measured one from the Crystallography Open Database"}, "values": {"host_band_gap_eV": 2.84, "stable_charges": [1, 0], "further_charges_may_be_stable": true, "transition_levels": [{"charges": "+1/0", "above_valence_band_eV": 1.28, "below_conduction_band_eV": 1.56}], "formation_energy_with_fermi_level_at_valence_band_top_eV": {"+1": 3.13, "0": 4.41}, "formation_energy_with_fermi_level_in_mid_gap_eV": 4.41, "growth_for_these_energies": {"favours_the_defect": "most", "chemical_potentials_from_elements_at_0_K_eV": {"C": -1.89, "Sn": -3.41}, "in_equilibrium_with": ["solid CO₂ from the Materials Project"]}, "unpaired_electrons": {"+1": 1, "0": 0}, "capture_of_a_carrier": {"charge_before": 1, "captures": "electron", "zero_phonon_line_eV": 1.56, "relaxation_energy_eV": 0.69, "mean_phonon_energy_meV": 63, "huang_rhys_factor": 11.1, "classical_barrier_to_nonradiative_capture_eV": 0.27, "emission_peak_if_radiative_eV": 0.87, "emission_width_at_300_K_eV": 0.54}}, "ground_state": {"method": "r²SCAN", "program": "our DFT code", "energy_above_hull_meV_per_atom": 0, "magnetic_order": "none"}, "notes_on_the_results": {"notes": ["Aligned by the mean electrostatic potential, HSE06's valence-band top lies 0.90 eV below r²SCAN's, and its conduction-band bottom 0.15 eV above r²SCAN's, whose gap is 1.80 eV with the supercell's settings. These values leave out spin–orbit coupling, which hardly changes the ground state's gap. Unless it is said below, a deep level stays put while those edges move, so its depth changes by that edge's shift.", "With r²SCAN, VASP also relaxed the states that are stable or nearly so in a larger supercell, of 144 atoms whose images lie 13.5 Å apart, and corrected them likewise. That changed their energies by +0.14 eV at +2, −0.04 eV at +1, +0.11 eV at +1 with the hole trapped, +0.03 eV at +1 with the hole trapped in another way and −0.04 eV at 0. The results include those changes, while the structures, the relaxation that follows a capture and any other state's energy are the first cell's. Counting from the valence-band top, the first cell alone gave (+2/+1) at 0.18 eV; (+1/0) at 1.28 eV. Not all of that is settled. A still larger cell might move (+2/+1) by up to as much again, either way.", "At a charge of 0, it has 3 O at 1.30 Å, where Sn had 6 O at 2.06 Å (of which 3 O are now 2.89 to 3.02 Å away), and lies 1.2 Å off the site. At a charge of +1, with one unpaired electron and 56% of the atoms' spin on one O, it has 3 O at 1.30 Å, where Sn had 6 O at 2.06 Å (of which 3 O are now 2.88 to 2.97 Å away), and lies 1.2 Å off the site. At a charge of +2, with two unpaired electrons and 83% of the atoms' spin on three O, it has 3 O at 1.28 to 1.31 Å, where Sn had 6 O at 2.06 Å (of which 3 O are now 2.94 Å away), and lies 1.2 Å off the site.", "At a charge of +1 the defect can capture an electron from the conduction-band bottom, which frees 1.56 eV. The atoms then move, by 1.4 amu^½ Å in mass-weighted distance, and give 0.69 eV to phonons, so the emission peaks at 0.87 eV. Of that relaxation, 0.28 eV is the correction for the cell's size, mostly for the ions' polarisation beyond it. The motion and its forces are only those within the cell. By the forces that set off that motion, the phonons' mean energy is 63 meV, and so the Huang–Rhys factor is 11. That makes the band 0.49 eV wide at half its height in the cold, and 0.54 eV at 300 K. The two states' parabolas cross 0.27 eV up, which is the classical barrier to capture without light. Any error in HSE06's gap passes into these energies. Stiff modes rule the phonons' mean energy, so the Huang–Rhys factor is a lower bound. In our tests in GaN, this method's emission peaks were 0.15 to 0.9 eV too low.", "At a charge of +2 the last hole lies on the host, is repelled by the defect, and is bound by less than the valence-band top moves from r²SCAN to HSE06, so that charge isn't counted. Whether a charge more positive than +1 is stable isn't known, since that turns on an energy that this method can't give.", "These numbers aren't settled, and are only for information. With the Fermi level at the valence-band top, the formation energy came out at 3.13 eV at a charge of +2. Counted from the valence-band top, the runs put the level (+2/+1) at 0.00 eV.", "Each charge's spin was chosen at a k-point that splits degenerate levels, and in PBEsol unless another came close there, so a higher one may be the true one. An electron that might trap itself beside it wasn't sought. Only the nearest neighbours are listed, so longer bonds may be left out. HSE06 often makes so wide a gap too narrow, by a few tenths of an eV or, in the widest, by over 2 eV, so levels may lie further from one edge or both than is given, and one just inside the true gap may be missed. The edges' error also passes into the formation energies of charged states, and of those with a shallow or localised carrier.", "The functionals r²SCAN and HSE06 agree that this defect can turn positive (a donor level), and that it is stable at a charge of +1 and 0. A level counts here however deep it is, and needn't dope the crystal. Further charges may be stable in r²SCAN. The one level that can be compared is (+1/0): r²SCAN and HSE06 put it 45% and 42% of the way up their gaps, and differ by 3% of the gap. These results aren't independent: the hybrid starts from r²SCAN's structures and spins and tries no other charge, and r²SCAN takes HSE06's band edges. The defect wasn't calculated in DD-RSH-CAM.", "Across a series of dopants on Sn's site in this crystal, r²SCAN, HSE06 and DD-RSH-CAM only partly agree on the trend of the levels that all three give as values. Among 12 dopants, 15 pairs of those levels have the same charges and lie at least 5% of the gap apart in some functional, and all three put 10 of these pairs in the same order. That leaves out any level that one of them doesn't settle, on which they may agree less. On whether a dopant can turn positive, negative, both or neither anywhere in the gap, they agree for 8 of the 12 whose stable charges all three give."]}, "run_times": {"this_property": ["Our DFT code, r²SCAN single point (6 atoms, 175 k-points): 2 s on 4 vCPUs (AMD EPYC).", "Our DFT code, HSE06 single point (6 atoms, 175 k-points): 9 s on 16 vCPUs (AMD EPYC).", "Our DFT code, r²SCAN single point with band energies (6 atoms, 250 k-points, bands at 4 k-points): 5 s on 4 vCPUs (AMD EPYC).", "Our DFT code, r²SCAN DFPT Γ-point phonons, permittivity and Born charges with their ground state (6 atoms, 192 k-points, further k-points of its own for the field's response): 4 s on one H100 GPU.", "pydefect, finite-size charge corrections, 34 runs: 2 to 6 s each on 4 vCPUs (AMD EPYC), summing to 1.7 min.", "Its runs, timed or not, include those on the perfect crystal, and any on an element, but not those behind its hull of competing phases."]}}